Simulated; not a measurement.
{"formula": "CaZnSi2O6", "space_group": "C2/c", "property": "point defect", "of": {"defect": "Li on Zn's site"}, "method": {"name": "r²SCAN supercell at one k-point, searched from several starting structures in PBEsol, corrected for its size, and set against HSE06's band edges", "program": "VASP 6.6.1, with our DFT code for the band edges and the permittivity, and pydefect 0.10.1 for the correction", "known_error": "Twenty-four acceptors' levels were 0.26 eV from measured ones on average, and mostly too deep, and localised holes were up to 0.8 eV too deep; formation energies were 0.5 eV off for Schottky and Frenkel pairs, nearly all in halides, and a like calculation of neutral oxygen vacancies was 0.8 eV off."}, "notes": ["Charges from +1 to −1 were calculated, in a supercell of 80 atoms whose images lie 9.8 Å apart. There, at one mean-value k-point, away from Γ, VASP relaxed ten defect structures with PBEsol, and then, with r²SCAN, the best at each charge that the defect held. A relaxation stops, often at its first step in the second functional, once it is predicted to gain under 4 meV more in the first or 8 meV in the second, and that gain is counted. One that runs out of steps may have up to 50 meV left. The size correction (after Kumagai and Oba) uses a static permittivity of 8.1 to 10.8 by axis.", "The remaining notes are on the crystal's structure and ground state.", "The gap in r²SCAN is typically 20 to 30% too narrow, by our tests."], "caution": "Some of these results are doubtful; see the notes after them.", "values": {"host_band_gap_eV": 6.17, "stable_charges": [0, -1], "further_charges_may_be_stable": true, "transition_levels": [{"charges": "0/-1", "above_valence_band_eV": 1.32, "below_conduction_band_eV": 4.85, "kind": "hole localised at the defect"}], "formation_energy_with_fermi_level_at_valence_band_top_eV": {"0": 1.87, "-1": 3.19}, "formation_energy_with_fermi_level_in_mid_gap_eV": 0.1, "growth_for_these_energies": {"favours_the_defect": "most", "chemical_potentials_from_elements_at_0_K_eV": {"Li": -3.19, "Zn": -2.29}, "in_equilibrium_with": ["the phases into which the crystal would decompose, in its place", "O₂ gas at 1000 K and 1 bar", "solid SiO₂ from the Materials Project", "solid Zn₂SiO₄ from the Materials Project", "solid Li₂ZnSiO₄ from the Materials Project"]}, "unpaired_electrons": {"0": 1, "-1": 0}, "capture_of_a_carrier": {"charge_before": 0, "captures": "electron", "zero_phonon_line_eV": 4.85, "relaxation_energy_eV": 1.3, "mean_phonon_energy_meV": 82, "huang_rhys_factor": 15.8, "classical_barrier_to_nonradiative_capture_eV": 2.42, "emission_peak_if_radiative_eV": 3.55, "emission_width_at_300_K_eV": 0.8}}, "structure": {"cell": {"a": 9.815, "b": 8.95, "c": 5.256, "beta": 105.93}, "sites": [["Ca", "4e", 0, 0.2009, 0.25], ["Zn", "4e", 0, 0.5943, 0.25], ["Si", "8f", 0.2136, 0.0927, 0.7699], ["O", "8f", 0.1164, 0.4111, 0.1439], ["O", "8f", 0.1396, 0.2492, 0.6775], ["O", "8f", 0.1499, 0.0186, 0.005]], "relaxed_in": "r²SCAN", "starting_structure": "a measured one from the Crystallography Open Database"}, "ground_state": {"method": "r²SCAN", "program": "our DFT code", "energy_above_hull_meV_per_atom": 10, "magnetic_order": "none"}, "notes_on_the_results": {"notes": ["Aligned by the mean electrostatic potential, HSE06's valence-band top lies 0.92 eV below r²SCAN's, and its conduction-band bottom 0.29 eV above r²SCAN's, whose gap is 4.97 eV with the supercell's settings. Unless it is said below, a deep level stays put while those edges move, so its depth changes by that edge's shift.", "At the level (0/−1) the hole is localised on a single O (one with 1 Ca, 1 Li and 1 Si neighbours). Its energy is taken from the orbital that it empties, in the distorted cell with that orbital filled, since r²SCAN would spread it out, and moves with the valence-band top from r²SCAN to HSE06. It isn't known whether the defect can turn positive, since no starting structure put a second hole into the first one's distortion.", "At a charge of −1, it has 6 O at 2.08 to 2.19 Å, where Zn had 6 O at 2.07 to 2.16 Å. At a charge of 0 the defect has the localised hole. 79% of its orbital is on one O. The O's bond to Si, of 1.58 Å, lengthens by 0.09 Å, its bond to Li, of 2.09 Å, lengthens by 0.23 Å, and its bond to Ca, of 2.30 Å, lengthens by 0.17 Å.", "These energies put the crystal 10 meV per atom above its competing phases of other formulas, which is within the functional's error, so it is taken as level with them, which narrows the chemical potentials' range or fixes them.", "At a charge of 0 the defect can capture an electron from the conduction-band bottom, which frees 4.85 eV. The atoms then move, by 2.0 amu^½ Å in mass-weighted distance, and give 1.30 eV to phonons, so the emission peaks at 3.55 eV. Of that relaxation, 0.42 eV is the correction for the cell's size, mostly for the ions' polarisation beyond it. The motion and its forces are only those within the cell. By the forces that set off that motion, the phonons' mean energy is 82 meV, and so the Huang–Rhys factor is 16. That makes the band 0.77 eV wide at half its height in the cold, and 0.80 eV at 300 K. The two states' parabolas cross 2.4 eV up, which is the classical barrier to capture without light. Any error in HSE06's gap passes into these energies. Stiff modes rule the phonons' mean energy, so the Huang–Rhys factor is a lower bound. In our tests in GaN, this method's emission peaks were 0.15 to 0.9 eV too low.", "By this method a hole also traps itself in the perfect crystal, by 0.58 eV, so no more than the rest of its depth binds it to the defect.", "O₂ is taken as no richer than at 1000 K and 1 bar, and all else is at 0 K. With the Fermi level less than 2.99 eV below the conduction-band bottom its energy is below zero, so it would form until it had pushed the Fermi level back.", "Only the nearest neighbours are listed, so longer bonds may be left out. HSE06 often makes so wide a gap too narrow, by a few tenths of an eV or, in the widest, by over 2 eV, so levels may lie further from one edge or both than is given, and one just inside the true gap may be missed. The edges' error also passes into the formation energies of charged states, and of those with a shallow or localised carrier."]}, "run_times": {"this_property": ["Our DFT code, r²SCAN single point (20 atoms, 45 k-points): 12 s on 4 vCPUs (AMD EPYC).", "Our DFT code, HSE06 single point with band energies (20 atoms, 30 k-points, bands at 2 k-points): 49 s on 16 vCPUs (AMD EPYC).", "Our DFT code, r²SCAN single point with band energies (20 atoms, 90 k-points, bands at 4 k-points): 29 s on 4 vCPUs (AMD EPYC).", "Our DFT code, r²SCAN DFPT Γ-point phonons, permittivity and Born charges with their ground state (20 atoms, 45 k-points, further k-points of its own for the field's response): 28 s on 16 vCPUs (AMD EPYC).", "pydefect, finite-size charge corrections, 16 runs: 2 to 3 s each on 4 vCPUs, summing to 41 s.", "Its runs, timed or not, include those on the perfect crystal, and any on an element, but not those behind its hull of competing phases."]}}